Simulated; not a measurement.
{"series": "Si2H6* + F* → SiH3SiH2* + HF* on tetragonal MoSi₂(112)", "what_changes": "the layer that covers the face", "about": "These values are gathered from the members' own records, and the series may have further members that aren't given here. A pair of members is compared in the methods that have both. The methods disagree on it if two put it in opposite orders, each by more than any stated margin, and it's otherwise too close to tell if one is within that margin. Signs are counted likewise. A percentage is null where the mean size is within the margin. Agreement between methods doesn't show that they're right.", "quantities": [{"quantity": "the top above the reactants, in eV", "methods_and_checks": ["Plane-wave PAW DFT. rev-vdW-DF2 made the structures and vibrations, from starts that learned potentials proposed, and r²SCAN+rVV10, optB88-vdW and RPBE are single points on those structures. optB88-vdW is close kin to rev-vdW-DF2, so their agreement shows little. RPBE has no dispersion, so it binds large fragments too weakly, to the slab and to each other. A star marks what is adsorbed. Energies are electronic, with no zero-point energy unless they say so. PET-MAD ran with D3 dispersion. A covered cell keeps its whole layer, and no barrier to getting through that is counted. Against 15 barriers of small molecules on Ru, Rh, Ir and NiAl, derived from measurements (three are those of functionals that match molecular beams, one of them RPBE), the mean absolute error was 0.41 eV (46% of the mean size) in rev-vdW-DF2, 0.50 (55%) in r²SCAN+rVV10, 0.35 (39%) in optB88-vdW and 0.16 (18%) in RPBE. On average rev-vdW-DF2 put the 7 from the gas 0.56 eV (77%) too low, the 5 splittings on the surface 0.29 eV (31%) too low and the 3 recombinations 0.28 eV (22%) too high. In rev-vdW-DF2, 29 differences between them of over 0.2 eV (0.87 on average) were 58% off, and 86% had the right sign. So rev-vdW-DF2 missed our pass mark (0.2 eV and 25%, with differences under 50% off and 85% right in sign). RPBE met it. Trends between faces are barely tested. No measured case had a halogen, a precursor or a large ligand, or was on Mo or a silicide. That check is of clean faces. Among spectators only two values were checked, water's binding among O on Ru and CO's barrier to burning among O on Rh (with 0.44 of a layer, against the measured 0.5), and the mean absolute error was 0.18 eV (20% of the mean size) in rev-vdW-DF2, 0.33 (37%) in r²SCAN+rVV10, 0.18 (21%) in optB88-vdW and 0.27 (30%) in RPBE. These are too few for a pass."], "members": [{"member": "none", "rev-vdW-DF2": 1.86, "r²SCAN+rVV10": 1.96, "optB88-vdW": 1.98, "RPBE": 2.0}, {"member": "F*, 18 in the cell, or 14.5 a nm²", "note": "Its own record lists doubts. ", "rev-vdW-DF2": 2.8, "r²SCAN+rVV10": 2.9, "optB88-vdW": 2.93, "RPBE": 3.26}], "agreement": {"margin": 0.05, "all methods but RPBE": {"on_each_member's_sign": {"agree": 2, "disagree": 0}, "on_each_pair's_order": {"agree": 1, "disagree": 0}}, "all methods": {"on_each_member's_sign": {"agree": 2, "disagree": 0}, "on_each_pair's_order": {"agree": 1, "disagree": 0}}, "r²SCAN+rVV10 against rev-vdW-DF2": {"on_each_member's_sign": {"agree": 2, "disagree": 0}, "on_each_pair's_order": {"agree": 1, "disagree": 0}, "mean_difference": 0.1, "mean_absolute_difference_as_percent_of_the_mean_size": 4.3, "mean_absolute_difference_in_changes_between_members_as_percent_of_their_mean_size": 0.0}, "optB88-vdW against rev-vdW-DF2": {"on_each_member's_sign": {"agree": 2, "disagree": 0}, "on_each_pair's_order": {"agree": 1, "disagree": 0}, "mean_difference": 0.125, "mean_absolute_difference_as_percent_of_the_mean_size": 5.4, "mean_absolute_difference_in_changes_between_members_as_percent_of_their_mean_size": 1.1}, "RPBE against rev-vdW-DF2": {"on_each_member's_sign": {"agree": 2, "disagree": 0}, "on_each_pair's_order": {"agree": 1, "disagree": 0}, "mean_difference": 0.3, "mean_absolute_difference_as_percent_of_the_mean_size": 12.9, "mean_absolute_difference_in_changes_between_members_as_percent_of_their_mean_size": 34.0}}}]}